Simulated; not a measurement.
{"formula": "KLaSiS4", "space_group": "P2_1/m", "property": "large polarons", "method": {"name": "r²SCAN+rVV10, by Fröhlich's model and Feynman's solution of it, from the band masses, the Born charges and the vibrations at Γ, with the response to a field in r²SCAN", "program": "dft", "known_error": "In our tests on six simple semiconductors and halides, the electrons' coupling lay within 20% of the value that follows from measurements in five (listed by Devreese, arXiv:cond-mat/0004497) and was half of it in CuCl (whose measured phonon we took from memory), and holes, edges of d or f bands and compounds of Pb, Bi or Po weren't tested."}, "notes": ["The remaining notes are on the crystal's structure and ground state.", "The gap in r²SCAN+rVV10 is typically 20 to 30% too narrow, by our tests."], "caution": "Some of these results are doubtful; see the notes after them.", "values": {"electron_frohlich_coupling": null, "electron_polaron_binding_meV": null, "electron_polaron_mass_m_e": null, "hole_frohlich_coupling": null, "hole_polaron_binding_meV": null, "hole_polaron_mass_m_e": null, "mean_longitudinal_polar_phonon_meV": null}, "structure": {"cell": {"a": 6.564, "b": 6.571, "c": 8.604, "beta": 107.51}, "sites": [["K", "2e", 0.2218, 0.25, 0.4326], ["La", "2e", 0.267, 0.25, 0.9476], ["Si", "2e", 0.7103, 0.25, 0.8092], ["S", "2e", 0.8898, 0.25, 0.0619], ["S", "2e", 0.906, 0.25, 0.6564], ["S", "4f", 0.5002, 0.0024, 0.2317]], "relaxed_in": "r²SCAN+rVV10", "starting_structure": "a calculated one from the Materials Project"}, "ground_state": {"method": "r²SCAN+rVV10", "program": "dft", "energy_above_hull_meV_per_atom": 0, "magnetic_order": "none"}, "notes_on_the_results": {"notes": ["A vibration at Γ is imaginary, at 35i cm⁻¹, so the crystal would distort. That vibration's kinetic energy is 71% S and 26% La. The model can't be solved with that vibration. ε∞, which doesn't depend on the vibrations, is 4.42."]}, "run_times": {"this_property": ["r²SCAN+rVV10 finite-difference Γ-point phonons with their ground state (14 atoms, 24 k-points): 62 s on 16 vCPUs (AMD EPYC).", "r²SCAN DFPT permittivity and Born charges with their ground state (14 atoms, 24 k-points, further k-points of its own for the field's response): 20 s on 16 vCPUs (AMD EPYC).", "r²SCAN+rVV10 single point with band energies, 2 runs (14 atoms, 24 k-points): 10 s (bands at 105 k-points) and 12 s (bands at 197 k-points) on 16 vCPUs (AMD EPYC).", "r²SCAN+rVV10 single point with band energies (14 atoms, 24 k-points, bands at 1 k-point): 12 s on 4 vCPUs (AMD EPYC).", "Together these used 29 vCPU-minutes."]}}